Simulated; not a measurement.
{"formula": "MgZn6Ga8", "space_group": "R-3", "property": "Bader charges", "method": {"name": "r²SCAN, with Bader's analysis of the density", "program": "our DFT code", "known_error": "In our tests on over 100 crystals, our DFT code's and VASP's mean charges of an element differed by 0.01 e in the median, and by about 0.3 e at most, in perchlorates, where our DFT code's match a calculation with all the electrons."}, "notes": ["A Bader charge is not an oxidation state: in a salt it's usually smaller, and in an alloy it also counts how the atoms share the space.", "Our own script averages the atoms' charges, and gives any maximum of the density on a bond between two like atoms of a non-metal or metalloid to those atoms.", "Electrons between the atoms, as in an electride, count as an atom's unless the density has a maximum there."], "values": {"mean_charges_e": {"Mg": 1.55, "Zn": -0.17, "Ga": -0.06}, "mean_basin_volumes_Å3": {"Mg": 6.7, "Zn": 17.4, "Ga": 19.8}}, "structure": {"cell": {"a": 7.391, "c": 17.105}, "sites": [["Mg", "3a", 0, 0, 0], ["Zn", "18f", 0.0247, 0.3651, 0.932], ["Ga", "6c", 0, 0, 0.3483], ["Ga", "18f", 0.0191, 0.3253, 0.1124]], "relaxed_in": "r²SCAN", "starting_structure": "a calculated one from the Alexandria database"}, "ground_state": {"method": "r²SCAN", "program": "our DFT code", "energy_above_hull_meV_per_atom": 129, "magnetic_order": "none"}, "run_times": {"this_property": ["Our DFT code, r²SCAN single point with Bader charges (15 atoms, 7×7×7 k-mesh): 10 s on 16 vCPUs (AMD EPYC)."]}}